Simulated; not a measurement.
{"formula": "Rb3CePm2Se6", "space_group": "C2/m", "property": "relaxed structure and formation energy", "method": {"name": "r²SCAN+rVV10", "program": "our DFT code", "known_error": "On compounds with a large volume per atom in our tests, it missed measured formation enthalpies by 0.06 eV per atom and volumes by 1.7% on average. Its competing phases and elements may have used any of our builds. Put on one zero, their energies agreed within 0.13 meV per atom in nine of ten, but about one magnetic run in fifty ended in another state."}, "notes": ["A learned potential took the relaxation's first steps, and DFT finished it. No distortion of lower symmetry was looked for, except any that an order of spins or orbitals brings, so the crystal may be unstable against one.", "The hull is built from a list of measured and predicted phases of these elements, in the same method. Most of those were relaxed by a learned potential and then loosely by DFT, which in a few left the potential's cell as it was.", "The density takes Pm's mass number as 145.", "A label such as Rb1 counts that element's sites, in the structure's order.", "The formation energy is relative to bcc Rb, fcc Ce, double hcp Pm and trigonal Se.", "Our list of phases has no other structure of this formula, so none was compared.", "Pm is calculated as trivalent, with its 4f electrons held in the core, so their moment and levels are left out. Its PAW file is pslibrary's, regenerated with an added f projector that was set by agreement with VASP.", "Holding 4f in the core leaves false steps in formation energy from one lanthanide to the next. The energy above the hull mostly cancels these steps. r²SCAN leaves the 4f electron of trivalent Ce at the Fermi level, which can make an insulator a metal. A partly filled 4f shell has several states in r²SCAN, and a calculation can end in one that is up to 0.1 eV per atom above the lowest. A frozen 4f shell overstates the lanthanides' contraction. In our r²SCAN tests against measured cells, insulators' volumes were typically 2% too large with Pr or Nd and 1 to 2% too small with Dy to Tm, against 0.5% too large with Y, La or Lu.", "Promethium has no stable isotope, so this crystal is radioactive.", "r²SCAN+rVV10 can choose the wrong magnetic order, or give one to a crystal that really has none.", "The moment on Ce is the spin alone, without the orbital moment, which opposes the spin and is usually larger."], "caution": "Some of these results are doubtful; see the notes after them.", "structure": {"cell": {"a": 7.509, "b": 13.005, "c": 8.286, "beta": 107.58}, "sites": [["Rb", "2a", 0, 0, 0], ["Rb", "4g", 0, 0.3339, 0], ["Ce", "2d", 0, 0.5, 0.5], ["Pm", "4h", 0, 0.1667, 0.5], ["Se", "4i", 0.231, 0, 0.7024], ["Se", "8j", 0.2358, 0.3318, 0.7026]], "relaxed_in": "r²SCAN+rVV10", "before_relaxation": {"source": "a calculated one from the Alexandria database", "space_group": "C2/m", "cell": {"a": 7.575, "b": 13.121, "c": 8.396, "beta": 107.5}, "sites": [["Rb", "2a", 0, 0, 0], ["Rb", "4g", 0, 0.3333, 0], ["Ce", "2d", 0, 0.5, 0.5], ["Pm", "4h", 0, 0.1666, 0.5], ["Se", "4i", 0.2311, 0, 0.6997], ["Se", "8j", 0.2342, 0.3323, 0.6996]]}}, "values": {"formation_energy_eV_per_atom": -2.026, "energy_above_hull_meV_per_atom": 0, "band_gap_eV": 0.88, "gap_is_direct": true, "least_direct_gap_eV": 0.88, "density_g_per_cm3": 5.0, "volume_Å3_per_atom": 32.14, "magnetic_order_without_the_4f_moments_of_Pm": "ferromagnetic", "kind_of_order_is_decided_in_this_method": false, "net_moment_without_the_4f_moments_of_Pm_μB_per_formula_unit": 1.0, "dimensions_of_bonding": 3, "is_polar": false, "nearest_neighbours_Å": {"Pm–Se": 2.96, "Ce–Se": 2.99, "Rb–Se": 3.42}, "neighbours": {"Rb1": "6 Se (2 at 3.42 and 4 at 3.44 Å) [RbSe₆ octahedron, angles 78 to 102°]", "Rb2": "6 Se (2 at 3.42 and 4 at 3.44 Å) [RbSe₆ octahedron, angles 78 to 102°]", "Ce": "6 Se at 2.99 Å [CeSe₆ octahedron, angles 86 to 94°]", "Pm": "6 Se at 2.96 Å [PmSe₆ octahedron, angles 86 to 94°]", "Se1": "2 Pm at 2.96 Å, 1 Ce at 2.99 Å and 3 Rb (1 at 3.42 and 2 at 3.44 Å)", "Se2": "2 Pm at 2.96 Å, 1 Ce at 2.99 Å and 3 Rb (1 at 3.42 and 2 at 3.44 Å)"}, "lowest_mixture_of_other_formulas": [{"formula": "RbPmSe2", "space_group": "R-3m", "share_of_atoms": 0.667, "formation_energy_eV_per_atom": -2.03, "structure_is_by_analogy": true}, {"formula": "RbCeSe2", "space_group": "R-3m", "share_of_atoms": 0.333, "formation_energy_eV_per_atom": -2.017, "structure_is_from": "the Materials Project"}], "energy_above_that_mixture_meV_per_atom": 0}, "notes_on_the_results": {"notes": ["Through its 6 Se, Ce shares edges with 6 Pm. Through its 6 Se, Pm shares edges with 3 Ce and 3 Pm. That count leaves out Rb.", "The magnetic order is undecided, since the lowest states are too close to rank with confidence. The spins lie 7.5 Å or more apart and hardly couple, so they would be paramagnetic at all but the lowest temperatures.", "The band gap is direct, at the zone-boundary point k = (0, 1, 0). Both edges of the gap belong to the majority spin. The valence bands are as high at Γ, to within 0.01 eV. Here k is in the reciprocal axes of the conventional cell.", "Beside the open 4f shell of trivalent Ce, the gap in r²SCAN+rVV10 usually opens at the 4f levels, and one of this size was typically a third of HSE06's in our tests."]}, "run_times": {"relaxation_and_ground_state": ["The learned potential PET-OMat, first guess at the structure, which DFT may not use (12 atoms): 6 s on 4 vCPUs (Intel Xeon).", "Our DFT code, r²SCAN+rVV10 single point (12 atoms, 3×3×3 k-mesh, spin-polarised): 7.0 min on 4 vCPUs (Intel Xeon).", "Our DFT code, r²SCAN+rVV10 single point, 10 runs (spin-polarised): from 30 s (12 atoms, 48 k-points, light settings) to 30 min (24 atoms, 50 k-points) on 16 vCPUs (Intel Xeon), summing to 55 min.", "Our DFT code, r²SCAN+rVV10 relaxation (12 atoms, 48 k-points, spin-polarised, 5 steps): 1.7 min on 16 vCPUs (Intel Xeon).", "Our DFT code, r²SCAN+rVV10 single point (12 atoms, 48 k-points, light settings): 16 s on 4 vCPUs (Intel Xeon).", "Our DFT code, r²SCAN+rVV10 single point, 2 runs (24 atoms, spin-polarised, light settings): 43 s (32 k-points) and 53 s (24 k-points) on 16 vCPUs (Intel Xeon).", "Our DFT code, r²SCAN+rVV10 single point with band energies, 4 runs (12 atoms, 100 k-points, spin-polarised): from 62 s (bands at 19 k-points) to 2.5 min (bands at 120 k-points) on 16 vCPUs (Intel Xeon), summing to 6.4 min.", "Together these used 18 vCPU-hours."]}}